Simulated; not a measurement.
{"formula": "La3PS2", "space_group": "Immm", "property": "plasma frequency and Fermi velocity", "method": {"name": "r²SCAN+rVV10", "program": "The DFT code and BoltzTraP2 26.3.1", "known_error": "In our tests on 28 metals, its plasma frequencies missed the measured ones by 13% in the median and were mostly too high, most of all in the magnets Fe and FeSn, at 1.7 and 2.6 times the measured."}, "notes": ["BoltzTraP2 interpolated the bands from 578 irreducible k-points. The sums over the Fermi surface are at 300 K, without spin–orbit coupling. The plasma frequency is Drude's, unscreened. All electrons are taken to have one mean free path λ, which isn't calculated. Correlations that make electrons heavier are left out."], "values": {"plasma_frequency_eV": 4.75, "rms_fermi_velocity_1e5_m_per_s": 7.33, "resistivity_times_mean_free_path_1e-16_ohm_m2": 16.4, "lowest_plasma_frequency_eV": 4.49, "highest_plasma_frequency_eV": 5.07, "resistivity_times_mean_free_path_along_best_axis_1e-16_ohm_m2": 14.8, "resistivity_times_mean_free_path_along_worst_axis_1e-16_ohm_m2": 17.7}, "structure": {"cell": {"a": 4.194, "b": 5.924, "c": 12.578}, "sites": [["La", "2a", 0, 0, 0], ["La", "4i", 0, 0, 0.3362], ["P", "2d", 0.5, 0, 0.5], ["S", "4j", 0.5, 0, 0.1667]], "relaxed_in": "r²SCAN+rVV10", "starting_structure": "a calculated one from the Alexandria database"}, "ground_state": {"method": "r²SCAN+rVV10", "program": "dft", "energy_above_hull_meV_per_atom": 0, "magnetic_order": "none"}, "notes_on_the_results": {"notes": ["The plasma frequency is 5.07 eV along b, 4.66 along a and 4.49 along c, with a root mean square of 4.75. On their own k-mesh, these sums have 0.42 states per eV and atom at the Fermi level.", "The resistivity times λ is 14.8 × 10⁻¹⁶ Ω m² along b, 16.9 along a and 17.7 along c, with a harmonic mean of 16.4."]}, "run_times": {"this_property": ["r²SCAN+rVV10 single point with band energies (6 atoms, 320 k-points, bands at 93 k-points): 18 s on 4 vCPUs (AMD EPYC).", "r²SCAN+rVV10 single point with band energies, 4 runs (6 atoms, 320 k-points): from 10 s (bands at 320 k-points) to 21 s (bands at 578 k-points) on 16 vCPUs (AMD EPYC), summing to 62 s.", "BoltzTraP2, band interpolation and Boltzmann transport, 3 runs (6 atoms, 3 bands): from 6 s (93 irreducible k-points) to 7 s (578 irreducible k-points) on 4 vCPUs (Intel Xeon), summing to 20 s.", "Together these used 19 vCPU-minutes."]}}